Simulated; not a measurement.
{"formula": "SrCa2WN4", "space_group": "Pmn2_1", "property": "electronic permittivity and Born charges", "method": {"name": "HSE06 perturbation theory, with the ions held, on the structure from r²SCAN", "program": "dft", "known_error": "In our tests of HSE06 on 19 crystals without moments, the electronic permittivity was typically 2% from the measured one, and at worst 35% too low."}, "notes": ["The indices and the reflectance, at normal incidence, hold well below the gap and above the vibrations, and the polarisability is by Clausius and Mossotti's relation. A single permittivity is a mean over directions, and the single index and the reflectance follow from the mean electronic permittivity. The principal indices are listed lowest first, and the birefringence is their spread.", "Tensors have x along a and y in the plane of a and b, and a Born tensor is that of the atom at its site's listed position, with a row for each direction of the field. An element's sites are numbered in the structure's order.", "The structure's stability wasn't tested in HSE06.", "The values leave out spin–orbit coupling.", "The remaining notes are on the crystal's structure and ground state.", "The gap in r²SCAN is typically 20 to 30% too narrow, by our tests."], "caution": "Some of these results are doubtful; see the notes after them.", "structure": {"cell": {"a": 7.8, "b": 6.479, "c": 5.544}, "sites": [["Sr", "2a", 0, 0.1552, 0], ["Ca", "4b", 0.245, 0.3265, 0.4922], ["W", "2a", 0, 0.8149, 0.4651], ["N", "2a", 0, 0.1023, 0.5287], ["N", "2a", 0, 0.7974, 0.1324], ["N", "4b", 0.2031, 0.6826, 0.5658]], "relaxed_in": "r²SCAN", "starting_structure": "a calculated one from the Alexandria database"}, "values": {"electronic_permittivity": 4.41, "refractive_index": 2.1, "principal_refractive_indices": [2.08, 2.108, 2.113], "birefringence": 0.033, "reflectance_below_the_gap": 0.126, "electronic_polarisability_Å3_per_formula_unit": 17.8, "electronic_permittivity_tensor": [[4.44, 0, 0], [0, 4.33, 0], [0, 0, 4.46]], "born_charges_e": [{"site": "Sr", "mean": 2.38, "tensor": [[2.65, 0, 0], [0, 2.07, -0.06], [0, -0.38, 2.42]]}, {"site": "Ca", "mean": 2.29, "tensor": [[2.12, -0.31, -0.06], [0.16, 2.44, 0.04], [0.38, -0.16, 2.31]]}, {"site": "W", "mean": 3.23, "tensor": [[3.61, 0, 0], [0, 2.97, -0.11], [0, -0.07, 3.12]]}, {"site": "N1", "mean": -2.47, "tensor": [[-1.63, 0, 0], [0, -3.91, -0.39], [0, -0.62, -1.88]]}, {"site": "N2", "mean": -2.47, "tensor": [[-1.69, 0, 0], [0, -1.45, -0.1], [0, -0.08, -4.27]]}, {"site": "N3", "mean": -2.63, "tensor": [[-3.59, 1.17, -0.72], [0.87, -2.29, 0.29], [-0.83, 0.39, -2.01]]}]}, "ground_state": {"method": "r²SCAN", "program": "dft", "energy_above_hull_meV_per_atom": 18, "magnetic_order": "none"}, "notes_on_the_results": {"notes": ["Those differ slightly, which adds to the error of any difference between the runs, and can by itself fail a check.", "The field's k-mesh was a little too coarse. So HSE06's response is corrected by two thirds of the change that r²SCAN shows from that mesh to a converged one, since HSE06's electronic permittivity changed by about that share in our tests. Uncorrected, the mean electronic permittivity is 4.37.", "The remaining notes are on the crystal's structure and ground state.", "The crystal lies 18 meV per atom above another structure of this formula, a measured one (COD 7222546) in space group Pbca."]}, "run_times": {"this_property": ["HSE06 single point (16 atoms, 12 k-points): 9 s on 16 vCPUs (AMD EPYC).", "HSE06 DFPT permittivity and Born charges with their ground state (16 atoms, 12 k-points): 6.0 min on 16 vCPUs (AMD EPYC).", "r²SCAN DFPT permittivity and Born charges with their ground state (16 atoms, 12 k-points): 56 s on 4 vCPUs (AMD EPYC).", "r²SCAN DFPT permittivity and Born charges with their ground state (16 atoms, 36 k-points, further k-points of its own for the field's response): 13 s on 16 vCPUs (AMD EPYC).", "Together these used 1.8 vCPU-hours."]}}